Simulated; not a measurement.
{"formula": "Bi2ZnPdO6", "space_group": "R3", "property": "effective masses", "method": {"name": "r²SCAN without spin–orbit coupling or phonons, as the bare bands' conductivity masses, averaged over each edge's carriers at 300 K", "program": "The DFT code and BoltzTraP2 26.3.1"}, "notes": ["A carrier's mass is the harmonic mean over directions.", "The distance to the next band is the least at one k-point, among the states within 0.1 eV of the edge.", "Spin–orbit coupling on its heavy atoms can change the masses markedly.", "Coordinates of k are in the reciprocal axes of the conventional cell.", "The remaining notes are on the crystal's structure and ground state.", "The gap of an oxide of Zn, Cd, In or tetravalent Sn in r²SCAN is often half the real one."], "caution": "Some of these results are doubtful; see the notes after them.", "structure": {"cell": {"a": 5.636, "c": 13.799}, "sites": [["Bi", "3a", 0, 0, 0], ["Bi", "3a", 0, 0, 0.4944], ["Zn", "3a", 0, 0, 0.226], ["Pd", "3a", 0, 0, 0.7133], ["O", "9b", 0.0989, 0.3493, 0.7865], ["O", "9b", 0.103, 0.7406, 0.2877]], "relaxed_in": "r²SCAN", "starting_structure": "a calculated one from the Alexandria database"}, "values": {"electron_mass_mₑ": 0.69, "electron_masses_by_direction_mₑ": {"in the ab plane": 0.68, "along c": 0.73}, "electron_density_of_states_mass_mₑ": 1.5, "effective_density_of_conduction_states_at_300_K_per_cm3": 4.5e+19, "conduction_bottom_at": "zone-boundary point k = (0, 0.5, 1)", "distance_to_the_next_conduction_band_eV": 1.3, "hole_mass_mₑ": 2.4, "hole_masses_by_direction_mₑ": {"in the ab plane": 4.0, "along c": 1.3}, "hole_density_of_states_mass_mₑ": 3.5, "effective_density_of_valence_states_at_300_K_per_cm3": 1.6e+20, "valence_top_at": "zone-boundary point k = (0, 0, 1.5)", "distance_to_the_next_valence_band_eV": 0.3}, "ground_state": {"method": "r²SCAN", "program": "dft", "energy_above_hull_meV_per_atom": 40, "magnetic_order": "none"}, "notes_on_the_results": {"notes": ["The gap of these bands, 0.92 eV, is well under HSE06's with spin–orbit coupling, 1.75, so their edges may be other states than the real ones, or have other shapes."], "on_the_method": {"known_error": "These bands' gap is far from HSE06's, which our tests don't cover, and a light band's mass can then be off by a factor of two or more."}}, "run_times": {"this_property": ["r²SCAN single point with band energies (10 atoms, 4×4×4 k-mesh, bands at 74 k-points): 17 s on 4 vCPUs (AMD EPYC).", "r²SCAN single point with band energies, 4 runs (10 atoms, 4×4×4 k-mesh): from 10 s (bands at 266 k-points) to 16 s (bands at 285 k-points) on 16 vCPUs (AMD EPYC), summing to 54 s.", "BoltzTraP2, band interpolation and Boltzmann transport (10 atoms, 3 bands, 597 irreducible k-points): 9 s on 4 vCPUs (Intel Xeon).", "Together these used 16 vCPU-minutes."]}}